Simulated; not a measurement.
{"formula": "CaFeF5", "space_group": "P2_1/c", "property": "electric field gradients and quadrupole couplings", "method": {"name": "r²SCAN+U (U = 2.5 eV on Fe)", "program": "dft", "known_error": "In our tests on 74 crystals, none a known magnet or with a U, 83 quadrupole couplings lay typically 10% from the measured ones, but small ones can be far off, and in four salts with nearly degenerate d orbitals Fe's Mössbauer splittings were mostly 1.6 to 3 times too large."}, "notes": ["The gradients are for atoms at rest. Vzz is the tensor's principal value of largest size. A coupling is the size of eQVzz/h, for the isotope's tabulated quadrupole moment Q (Stone, IAEA, INDC(NDS)-0833, 2021). A site's number counts its element's sites in the structure's order.", "The gradients are those of the magnetic state, whose order, uneven filling of the orbitals or slight distortion can give a site a gradient or an asymmetry that the structure's symmetry forbids. Where it makes a site's atoms differ, the largest is given. An NQR line leaves out the hyperfine field of that order, which would split it.", "The remaining notes are on the crystal's structure and ground state.", "In our tests on five chlorides and bromides, the gap in r²SCAN with a U was up to 1.5 eV too narrow. We have tested no fluoride, whose gap may be several eV too narrow.", "r²SCAN+U can choose the wrong magnetic order, or give one to a crystal that really has none."], "caution": "Some of these results are doubtful; see the notes after them.", "values": {"sites": {"Ca": {"Vzz_1e21_V_per_m2": 2.11, "asymmetry": 0.9, "Vzz_axis": "towards a neighbouring F", "isotope": "43Ca", "quadrupole_coupling_size_MHz": 2.08, "highest_NQR_line_MHz": 0.407}, "Fe": {"Vzz_1e21_V_per_m2": 5.52, "asymmetry": 0.1}, "F1": {"Vzz_1e21_V_per_m2": 5.64, "asymmetry": 0.68}, "F2": {"Vzz_1e21_V_per_m2": 6.23, "asymmetry": 0.63}, "F3": {"Vzz_1e21_V_per_m2": 7.77, "asymmetry": 0.14}, "F4": {"Vzz_1e21_V_per_m2": 9.18, "asymmetry": 0.45}, "F5": {"Vzz_1e21_V_per_m2": 7.61, "asymmetry": 0.22}}}, "structure": {"cell": {"a": 5.494, "b": 10.118, "c": 7.601, "beta": 109.79}, "sites": [["Ca", "4e", 0.0308, 0.02, 0.2549], ["Fe", "4e", 0.3934, 0.2457, 0.6], ["F", "4e", 0.104, 0.1196, 0.5551], ["F", "4e", 0.1434, 0.1117, 0.0037], ["F", "4e", 0.3254, 0.64, 0.3615], ["F", "4e", 0.3467, 0.2023, 0.3371], ["F", "4e", 0.3867, 0.6004, 0.8089]], "relaxed_in": "r²SCAN+U (U = 2.5 eV on Fe)", "starting_structure": "a measured one from the Crystallography Open Database"}, "ground_state": {"method": "r²SCAN+U", "program": "dft", "energy_above_hull_meV_per_atom": 15, "magnetic_order": "antiferromagnetic"}, "notes_on_the_results": {"notes": ["Where the asymmetry is near 1, Vzz's sign and axis say little."]}, "run_times": {"this_property": ["r²SCAN+U single point with electric field gradients (28 atoms, 108 k-points, spin-polarised): 70 s on 16 vCPUs (AMD EPYC)."]}}